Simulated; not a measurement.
{"formula": "Na3Sb", "space_group": "P6_3/mmc", "property": "the gap and the moments in a hybrid functional", "method": {"name": "a hybrid functional, starting from the crystal as relaxed in r²SCAN+rVV10", "program": "dft", "settings": {"hybrid": "r2SCANh"}, "run_in": "r²SCANh", "as_run": ["The DFT code calculated the crystal as relaxed in r²SCAN+rVV10, with no atom moved, in r²SCANh, which has 10% exact exchange at every range, with the rest of exchange and correlation from r²SCAN."], "in_general": "Bands and any moments are made self-consistent in the hybrid from the ground state's magnetic order, with atoms held and without spin–orbit coupling. The less a crystal screens, the more exact exchange it needs. In our tests against 125 nonmagnetic solids' measured gaps, HSE06 was mostly nearer where PBE0 gave under 5 eV, which averaged 0.5 too wide. PBE0 was nearer above. Beyond 6.5 eV both fell short. The DFT code gives the levels and the moments, and our own scripts find the band edges among them."}, "notes": ["The DFT code calculated the crystal as relaxed in r²SCAN+rVV10, with no atom moved, in r²SCANh, which has 10% exact exchange at every range, with the rest of exchange and correlation from r²SCAN."], "values": {"band_gap_by_r²SCANh_in_eV": 1.37}, "structure": {"cell": {"a": 5.305, "c": 9.436}, "sites": [["Na", "2b", 0, 0, 0.25], ["Na", "4f", "1/3", "2/3", 0.5832], ["Sb", "2c", "1/3", "2/3", 0.25]], "relaxed_in": "r²SCAN+rVV10", "starting_structure": "a measured one from the Crystallography Open Database"}, "notes_on_the_results": {"notes": ["Band gap (r²SCANh): 1.37 eV, direct, at Γ. r²SCAN+rVV10's own gap is 0.98 eV, and direct."]}, "run_times": {"this_calculation": ["r²SCANh single point (8 atoms, 75 k-points): 7 s on 16 vCPUs (AMD EPYC).", "r²SCANh single point with band energies (8 atoms, 75 k-points, bands at 3 k-points): 35 s on 16 vCPUs (Intel Xeon).", "Together these used 11 vCPU-minutes."]}}